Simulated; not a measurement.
{"formula": "LaHgO2Cl", "space_group": "P2_1/m", "property": "effective masses", "method": {"name": "r²SCAN without spin–orbit coupling or phonons, as the bare bands' conductivity masses, averaged over each edge's carriers at 300 K", "program": "The DFT code and BoltzTraP2 26.3.1", "known_error": "We have no test on bands as narrow as its holes', whose masses depend strongly on the functional, and whose real carriers often hop as small polarons, while in our tests the electrons' masses of 12 semiconductors were 8% off HSE06's."}, "notes": ["A carrier's mass is the harmonic mean over directions.", "The distance to the next band is the least at one k-point, among the states within 0.1 eV of the edge.", "Coordinates of k are in the reciprocal axes of the conventional cell.", "The remaining notes are on the crystal's structure and ground state.", "The gap in r²SCAN is typically 20 to 30% too narrow, by our tests."], "structure": {"cell": {"a": 6.777, "b": 3.799, "c": 7.68, "beta": 98.35}, "sites": [["La", "2e", 0.1276, 0.25, 0.2179], ["Hg", "2e", 0.3748, 0.25, 0.8413], ["O", "2e", 0.0874, 0.25, 0.8841], ["O", "2e", 0.6677, 0.25, 0.8347], ["Cl", "2e", 0.7818, 0.25, 0.4572]], "relaxed_in": "r²SCAN", "starting_structure": "a calculated one from the Alexandria database"}, "values": {"electron_mass_mₑ": 0.59, "electron_masses_by_direction_mₑ": {"along a": 0.3, "along b": 0.88, "normal to the ab plane": 1.5}, "electron_density_of_states_mass_mₑ": 0.71, "effective_density_of_conduction_states_at_300_K_per_cm3": 1.5e+19, "conduction_bottom_at": "Γ", "distance_to_the_next_conduction_band_eV": 0.84, "hole_mass_mₑ": 3.2, "hole_masses_by_direction_mₑ": {"at 8° from [10−1]": 2.7, "at 15° from [101]": 3.4, "along b": 3.6}, "hole_density_of_states_mass_mₑ": 4.8, "effective_density_of_valence_states_at_300_K_per_cm3": 2.6e+20, "valence_top_at": "near k = (0.5, 0.2, −0.49)", "distance_to_the_next_valence_band_eV": 0.06}, "ground_state": {"method": "r²SCAN", "program": "dft", "energy_above_hull_meV_per_atom": 23, "magnetic_order": "none"}, "run_times": {"this_property": ["r²SCAN single point with band energies, 2 runs (10 atoms, 48 k-points): 13 s (bands at 1 k-point) and 18 s (bands at 84 k-points) on 4 vCPUs (Intel Xeon).", "r²SCAN single point with band energies, 4 runs (10 atoms, 48 k-points): from 10 s (bands at 295 k-points) to 15 s (bands at 320 k-points) on 16 vCPUs (Intel Xeon), summing to 51 s.", "BoltzTraP2, band interpolation and Boltzmann transport (10 atoms, 5 bands, 599 irreducible k-points): 9 s on 4 vCPUs (AMD EPYC).", "Together these used 16 vCPU-minutes."]}}